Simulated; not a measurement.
{"formula": "RbFeScF6", "space_group": "C2", "property": "effective masses", "method": {"name": "r²SCAN+U without spin–orbit coupling or phonons, as the bare bands' conductivity masses, averaged over each edge's carriers at 300 K", "program": "The DFT code and BoltzTraP2 26.3.1"}, "notes": ["A carrier's mass is the harmonic mean over directions.", "The distance to the next band is the least at one k-point, among the states within 0.1 eV of the edge.", "A density-of-states mass is that of one band with both spins which would hold as many carriers.", "The moments are held in their order, which a real crystal may have lost at 300 K. Another order, even of nearly the same energy, can halve or double a heavy mass.", "Values are capped at 50 mₑ. A heavier mass is only rough, and the interpolation's noise can make it far too light.", "These masses can depend strongly on the U, and with the same U two codes differed by a quarter in one of our tests. Real carriers in such a crystal may hop as small polarons, which are left out.", "Coordinates of k are in the reciprocal axes of the conventional cell.", "The remaining notes are on the crystal's structure and ground state.", "In our tests on five chlorides and bromides, the gap in r²SCAN with a U was up to 1.5 eV too narrow. We have tested no fluoride, whose gap may be several eV too narrow.", "r²SCAN+U can choose the wrong magnetic order, or give one to a crystal that really has none.", "With a U, an order of the d orbitals can distort a crystal far more than it really does."], "caution": "Some of these results are doubtful; see the notes after them.", "values": {"electron_mass_mₑ": "over 50", "electron_masses_by_direction_mₑ": {"at 12° from [101]": "over 50", "along b": "over 50", "at 8° from [10−1]": "over 50"}, "electron_density_of_states_mass_mₑ": 14, "effective_density_of_conduction_states_at_300_K_per_cm3": 1.3e+21, "conduction_bottom_at": "Γ", "distance_to_the_next_conduction_band_of_its_spin_eV": 0.12, "distance_to_the_conduction_bottom_of_the_other_spin_eV": 0.06, "hole_mass_mₑ": "over 50", "hole_masses_by_direction_mₑ": {"at 5° from the normal to the bc plane": "over 50", "at 5° from c": "over 50", "along b": "over 50"}, "hole_density_of_states_mass_mₑ": 34, "effective_density_of_valence_states_at_300_K_per_cm3": 4.9e+21, "valence_top_at": "zone-boundary point k = (0, 1, 0)", "distance_to_the_next_valence_band_of_its_spin_eV": "over 3", "distance_to_the_valence_top_of_the_other_spin_eV": 1.95}, "structure": {"cell": {"a": 5.506, "b": 9.675, "c": 5.957, "beta": 90.02}, "sites": [["Rb", "2a", 0, 0, 0], ["Fe", "2b", 0, 0.3344, 0.5], ["Sc", "2b", 0, 0.6669, 0.5], ["F", "4c", 0.1136, 0.5027, 0.3143], ["F", "4c", 0.181, 0.8029, 0.3078], ["F", "4c", 0.1903, 0.1868, 0.3188]], "relaxed_in": "r²SCAN+U (U = 2.5 eV on Fe)", "starting_structure": "a calculated one from the Alexandria database"}, "ground_state": {"method": "r²SCAN+U", "program": "dft", "energy_above_hull_meV_per_atom": 46, "magnetic_order": "ferromagnetic", "kind_of_order_is_decided_in_this_method": false}, "notes_on_the_results": {"notes": ["Electrons, whose edge lies at Γ: 120 mₑ at 12° from [101], 150 along b and 230 at 8° from [10−1], with a harmonic mean of 150. Their density-of-states mass, that of one band with both spins which would hold as many carriers as all their valleys do, is 14.2 mₑ. At the edge's own wavevector, the next band of its spin lies 0.22 eV higher. Among the states within 0.1 eV of the edge, that vertical distance falls to about 0.12 eV. The other spin's edge lies about 0.06 eV higher.", "The valence band comes within 0.02 eV of its top at Γ too.", "Holes, whose edge lies at the zone-boundary point k = (0, 1, 0): 800 mₑ at 5° from the normal to the bc plane, 2800 at 5° from c and 4200 along b, with a harmonic mean of 1600. Their band comes within 0.02 eV of that edge at Γ, where the gap counts as direct. Their density-of-states mass, that of one band with both spins which would hold as many carriers as all their valleys do, is 33.6 mₑ. At the edge's own wavevector, the next band of its spin lies 4.14 eV lower. Among the states within 0.1 eV of the edge, that vertical distance falls to about 4.01 eV. The other spin's edge lies about 1.95 eV lower.", "HSE06 puts a band edge in another valley, so the masses may differ from these.", "The remaining notes are on the crystal's structure and ground state.", "The crystal's relaxation began in space group P312 with 9 atoms in the primitive cell, and didn't keep that symmetry.", "The magnetic order is undecided, since the lowest states are too close to rank with confidence."], "on_the_method": {"known_error": "We have no test on magnets or on bands as narrow as its electrons' and holes', whose masses depend strongly on the functional and the U, and whose real carriers often hop as small polarons."}}, "run_times": {"this_property": ["r²SCAN+U single point with band energies, 5 runs (9 atoms, 240 k-points, spin-polarised): from 24 s (bands at 68 k-points) to 84 s (bands at 320 k-points) on 16 vCPUs (Intel Xeon), summing to 3.9 min.", "BoltzTraP2, band interpolation and Boltzmann transport (9 atoms, 7 bands, 204 irreducible k-points): 9 s on 4 vCPUs (AMD EPYC).", "Together these used 63 vCPU-minutes."]}}